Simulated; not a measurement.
{"formula": "Ru2PdGa4", "space_group": "I4/mmm", "property": "Mössbauer parameters", "of": {"nucleus": "99Ru"}, "method": {"name": "r²SCAN", "program": "dft", "known_error": "In our tests its isomer shifts missed 11 measured ones by 0.06 mm/s on average, of a range of 1.9."}, "notes": ["The parameters are for atoms at rest. Velocities are for the γ ray of 89.4 keV. The coupling is eQVzz, for the excited level's tabulated quadrupole moment Q of +231 mb (Stone, IAEA, INDC(NDS)-0833, 2021).", "The isomer shift is against Ru metal, from the density at the nucleus by a straight line that is fitted to the measured shifts of 11 sites. Four of those are complex ions, which we calculated in salts of our own choice. We haven't compared this nucleus's calculated couplings with measured ones."], "values": {"sites": {"Ru": {"isomer_shift_mm_per_s": -0.58, "quadrupole_coupling_mm_per_s": 0.36, "Vzz_1e21_V_per_m2": 4.6, "asymmetry": 0.65, "Vzz_axis": "at right angles to c"}}}, "structure": {"cell": {"a": 5.98, "c": 5.924}, "sites": [["Ru", "4c", 0, 0.5, 0], ["Pd", "2a", 0, 0, 0], ["Ga", "8f", 0.25, 0.25, 0.25]], "relaxed_in": "r²SCAN", "starting_structure": "a calculated one from the Alexandria database"}, "ground_state": {"method": "r²SCAN", "program": "dft", "energy_above_hull_meV_per_atom": 85, "magnetic_order": "none"}, "notes_on_the_results": {"notes": ["By Löwdin's projections, Ru's d orbitals hold 7.59 electrons, and dxy + dx²−y² − (dxz + dyz)/2 − dz² is +0.10, with z along the axis of Vzz. These counts move charge from anions to cations, so they compare only between sites with like neighbours, and to about 0.03 electron. A positive imbalance makes Vzz more positive, but uneven p orbitals, which aren't counted, often outweigh it."]}, "run_times": {"this_property": ["r²SCAN single point with electric field gradients (7 atoms, 16×16×16 k-mesh): 11 s on 16 vCPUs (Intel Xeon).", "r²SCAN single point with electric field gradients (7 atoms, 1,944 k-points): 31 s on 4 vCPUs (Intel Xeon).", "r²SCAN single point (7 atoms, 864 k-points): 32 s on 4 vCPUs (Intel Xeon).", "Together these used 7.1 vCPU-minutes."]}}